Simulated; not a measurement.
{"formula": "La5AlSi2O13", "space_group": "Pm", "property": "relaxed structure and formation energy", "method": {"name": "r²SCAN", "program": "dft", "known_error": "On oxides and halides in our tests, it missed measured formation enthalpies by 0.07 eV per atom and volumes by 1% on average. Its competing phases and elements may have used any of our builds. Put on one zero, their energies agreed within 0.13 meV per atom in nine of ten, but about one magnetic run in fifty ended in another state."}, "notes": ["A learned potential took the relaxation's first steps, and DFT finished it. No distortion of lower symmetry was looked for, except any that an order of spins or orbitals brings, so the crystal may be unstable against one.", "The hull is built from a list of measured and predicted phases of these elements, in the same method. Most of those were relaxed by a learned potential and then loosely by DFT, which in a few left the potential's cell as it was.", "A label such as La1 counts that element's sites, in the structure's order.", "The formation energy is relative to double hcp La, fcc Al, diamond Si and O₂ molecules.", "Our list of phases has no other structure of this formula, so none was compared.", "The relaxed crystal is itself among the listed phases, one from the Materials Project.", "The gap in r²SCAN is typically 20 to 30% too narrow, by our tests."], "values": {"formation_energy_eV_per_atom": -3.602, "energy_above_hull_meV_per_atom": 5, "cohesive_energy_eV_per_atom": 6.91, "band_gap_eV": 4.93, "gap_is_direct": true, "least_direct_gap_eV": 4.93, "density_g_per_cm3": 5.49, "volume_Å3_per_atom": 14.2, "magnetic_order": "none", "dimensions_of_bonding": 3, "is_polar": true, "nearest_neighbours_Å": {"Si–O": 1.62, "Al–O": 1.74, "La–O": 2.31}, "neighbours": {"La1, La2, La4, La5 and La6": "7 O at 2.32 to 2.84 Å [distorted LaO₇ pentagonal bipyramid; more O from 3.44 Å]", "La3": "7 O (6 at 2.31 to 2.52 and 1 at 2.84 Å) [distorted LaO₇ pentagonal bipyramid; 2 more O at 3.51 Å]", "La7 and La8": "9 O at 2.40 to 2.94 Å", "Al1 and Al2": "4 O at 1.74 to 1.76 Å [AlO₄ tetrahedron, angles 105 to 115°]", "Si1, Si2, Si3 and Si4": "4 O at 1.62 to 1.64 Å [SiO₄ tetrahedron]", "O1": "1 Al at 1.74 Å and 3 La (2 at 2.40 and 1 at 2.76 Å)", "O2 and O9": "3 La at 2.31 to 2.35 Å", "O3, O12, O13 and O16": "1 Al at 1.74 to 1.76 Å and 3 La at 2.44 to 2.75 Å", "O4, O5, O7, O8 and O14": "1 Si at 1.62 to 1.63 Å and 3 La at 2.51 to 2.82 Å", "O6, O10, O11 and O15": "1 Si at 1.62 to 1.63 Å and 3 La (2 at 2.48 to 2.61 and 1 at 2.82 to 2.94 Å)", "O17, O18 and O19": "1 Si at 1.63 to 1.64 Å and 3 La at 2.47 to 2.92 Å", "O20": "1 Al at 1.75 Å and 3 La (1 at 2.41, 1 at 2.57 and 1 at 2.77 Å)"}, "shortest_distances_of_other_pairs_Å": {"La–Al": 3.18, "La–Si": 3.2, "La–La": 3.62}, "lowest_mixture_of_other_formulas": [{"formula": "La2SiO5", "space_group": "P2_1/c", "share_of_atoms": 0.762, "formation_energy_eV_per_atom": -3.604, "structure_is_from": "the Materials Project"}, {"formula": "LaAlO3", "space_group": "R-3c", "share_of_atoms": 0.238, "formation_energy_eV_per_atom": -3.617, "structure_is_from": "the Materials Project"}], "energy_above_that_mixture_meV_per_atom": 5}, "structure": {"cell": {"a": 9.731, "b": 7.252, "c": 9.736, "beta": 119.79}, "sites": [["La", "1a", 0, 0, 0], ["La", "1a", 0.221, 0, 0.7402], ["La", "1a", 0.4698, 0, 0.2211], ["La", "1b", 0.2381, 0.5, 0.2255], ["La", "1b", 0.4672, 0.5, 0.9768], ["La", "1b", 0.9857, 0.5, 0.7528], ["La", "2c", 0.5605, 0.2499, 0.6454], ["La", "2c", 0.8962, 0.2502, 0.3092], ["Al", "1a", 0.2613, 0, 0.3895], ["Al", "1b", 0.8563, 0.5, 0.0104], ["Si", "1a", 0.6001, 0, 0.9514], ["Si", "1a", 0.8317, 0, 0.6138], ["Si", "1b", 0.1978, 0.5, 0.5828], ["Si", "1b", 0.6351, 0.5, 0.3553], ["O", "1a", 0.0567, 0, 0.3068], ["O", "1a", 0.2328, 0, 0.9842], ["O", "1a", 0.3666, 0, 0.5965], ["O", "1a", 0.6383, 0, 0.5182], ["O", "1a", 0.6994, 0, 0.8567], ["O", "1a", 0.7144, 0, 0.1423], ["O", "1a", 0.9029, 0, 0.4945], ["O", "1b", 0.1027, 0.5, 0.3897], ["O", "1b", 0.2311, 0.5, 0.9809], ["O", "1b", 0.3886, 0.5, 0.6558], ["O", "1b", 0.5594, 0.5, 0.4706], ["O", "1b", 0.7348, 0.5, 0.8056], ["O", "1b", 0.7562, 0.5, 0.1178], ["O", "1b", 0.8286, 0.5, 0.4548], ["O", "2c", 0.14, 0.3188, 0.6399], ["O", "2c", 0.3338, 0.1918, 0.3348], ["O", "2c", 0.4861, 0.1822, 0.8952], ["O", "2c", 0.5788, 0.3183, 0.2406], ["O", "2c", 0.8886, 0.1808, 0.7287], ["O", "2c", 0.9826, 0.3081, 0.0815]], "relaxed_in": "r²SCAN", "before_relaxation": {"source": "a calculated one from the Materials Project", "space_group": "Pm", "cell": {"a": 9.813, "b": 7.252, "c": 9.816, "beta": 119.81}, "sites": [["La", "1a", 0, 0, 0], ["La", "1a", 0.2251, 0, 0.7442], ["La", "1a", 0.4644, 0, 0.2232], ["La", "1b", 0.2336, 0.5, 0.224], ["La", "1b", 0.4688, 0.5, 0.984], ["La", "1b", 0.988, 0.5, 0.7552], ["La", "2c", 0.561, 0.2499, 0.6493], ["La", "2c", 0.8963, 0.2502, 0.3132], ["Al", "1a", 0.2589, 0, 0.3903], ["Al", "1b", 0.8549, 0.5, 0.0127], ["Si", "1a", 0.6017, 0, 0.9559], ["Si", "1a", 0.8297, 0, 0.6149], ["Si", "1b", 0.1991, 0.5, 0.5853], ["Si", "1b", 0.6338, 0.5, 0.3593], ["O", "1a", 0.0551, 0, 0.3128], ["O", "1a", 0.2314, 0, 0.9835], ["O", "1a", 0.3674, 0, 0.5979], ["O", "1a", 0.6358, 0, 0.5201], ["O", "1a", 0.6994, 0, 0.8594], ["O", "1a", 0.7178, 0, 0.1463], ["O", "1a", 0.9002, 0, 0.4953], ["O", "1b", 0.1021, 0.5, 0.3918], ["O", "1b", 0.2306, 0.5, 0.9817], ["O", "1b", 0.3894, 0.5, 0.6566], ["O", "1b", 0.5608, 0.5, 0.4766], ["O", "1b", 0.7295, 0.5, 0.8088], ["O", "1b", 0.7576, 0.5, 0.1234], ["O", "1b", 0.8277, 0.5, 0.4575], ["O", "2c", 0.1437, 0.3175, 0.646], ["O", "2c", 0.3247, 0.1911, 0.3263], ["O", "2c", 0.4864, 0.1829, 0.9016], ["O", "2c", 0.5736, 0.3184, 0.2428], ["O", "2c", 0.8891, 0.1829, 0.7306], ["O", "2c", 0.9829, 0.3074, 0.0775]]}}, "notes_on_the_results": {"notes": ["Through its 7 to 9 O, each La shares faces with 0 to 2 La, edges with 4 to 6 La, 0 to 1 Al and 0 to 2 Si, and corners with 0 to 6 La, 0 to 3 Al and 1 to 4 Si. Through its 4 O, each Al shares edges with 3 La, and corners with 6 La. Through its 4 O, each Si shares edges with 3 La, and corners with 6 La.", "No moments survive from a start with parallel spins.", "The band gap is direct, at Γ."]}, "run_times": {"relaxation_and_ground_state": ["The learned potential PET-MAD, first guess at the structure, which DFT may not use (42 atoms): 29 s on 4 vCPUs (AMD EPYC).", "r²SCAN single point (42 atoms, 16 k-points, spin-polarised): 3 s on one H100 GPU.", "r²SCAN single point (42 atoms, 72 k-points): 35 s on 16 vCPUs (AMD EPYC).", "r²SCAN relaxation (42 atoms, 16 k-points, 5 steps): 17 s on 16 vCPUs (AMD EPYC).", "r²SCAN single point with band energies (42 atoms, 16 k-points, bands at 68 k-points): 4.5 min on 4 vCPUs (Intel Xeon Platinum 8259CL).", "r²SCAN single point with band energies (42 atoms, 16 k-points, bands at 5 k-points): 12 s on 16 vCPUs (AMD EPYC).", "Together these used 37 vCPU-minutes and 3 s of an H100."]}}